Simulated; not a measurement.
{"formula": "Rb2GeOSeS", "space_group": "C2/m", "property": "orbital make-up of the electronic states", "method": {"name": "r²SCAN+rVV10, with Löwdin's projections of the states", "program": "our DFT code", "known_error": "In our tests on 61 crystals, our DFT code and VASP agreed within 0.05 eV on a centre and 1 point on a share nine times in ten, but another choice of orbitals often changes a share by 10 to 60% of itself, and typically moves a centre by 0.1 eV, or by 0.3 for an early metal's d and 0.7 for a metal's p."}, "notes": ["Our DFT code projects the states on free atoms' orbitals, made orthogonal by Löwdin's method, and our own script averages over energy, so counts and shares are approximate.", "A shell's centre is the mean energy of the middle 80% of its filled states, over all its element's atoms, and its marks are the means around their 10% and 90% points. Its count includes its share of the bonds, so a formally empty shell has one too.", "Energies are from the valence-band top, and states are counted down to −12 eV, or −17 for Rb 4p and Ge 4s. A shell may have gaps between its marks, so its centre is a mean and needn't be a level. Weight in a distant band can pull a mark far out, and the centre too.", "The shares of the highest filled and the lowest empty state are means over any states that are degenerate with them. Those within 0.3 eV can differ, since a flatter band nearby can outweigh that state.", "These states are calculated without spin–orbit coupling, which would split Rb 4p and Se 4p.", "The remaining notes are on the crystal's structure and ground state.", "The gap in r²SCAN+rVV10 is typically 20 to 30% too narrow, by our tests."], "caution": "Some of these results are doubtful; see the notes after them.", "values": {"filled_shells": {"Rb 4p": {"electrons_per_atom": 6.0, "centre_eV": -9.97, "lower_mark_eV": -10.1, "upper_mark_eV": -9.8}, "Ge 4s": {"electrons_per_atom": 0.9, "centre_eV": -8.52, "lower_mark_eV": -12.5, "upper_mark_eV": -5.3}, "Ge 4p": {"electrons_per_atom": 1.6, "centre_eV": -4.62, "lower_mark_eV": -11.5, "upper_mark_eV": -1.5}, "O 2p": {"electrons_per_atom": 5.0, "centre_eV": -3.21, "lower_mark_eV": -6.3, "upper_mark_eV": -1.3}, "Se 4p": {"electrons_per_atom": 4.9, "centre_eV": -0.86, "lower_mark_eV": -3.5, "upper_mark_eV": -0.1}, "S 3p": {"electrons_per_atom": 4.9, "centre_eV": -1.08, "lower_mark_eV": -3.7, "upper_mark_eV": -0.2}}, "shares_within_0.3_eV_of_the_valence_band_top_percent": {"Se 4p": 65, "S 3p": 28, "O 2p": 3, "Ge 4p": 1, "the rest": 3}, "shares_within_0.3_eV_of_the_conduction_band_bottom_percent": {"Ge 4s": 14, "Se 4p": 13, "S 3p": 8, "O 2p": 3, "Ge 4p": 1, "the rest": 61}, "shares_of_the_highest_filled_state_percent": {"Se 4p": 70, "S 3p": 24, "O 2p": 4, "the rest": 2}, "shares_of_the_lowest_empty_state_percent": {"Ge 4s": 12, "Se 4p": 11, "S 3p": 6, "O 2p": 2, "the rest": 68}}, "structure": {"cell": {"a": 14.156, "b": 6.716, "c": 9.652, "beta": 131.14}, "sites": [["Rb", "4i", 0.068, 0, 0.3002], ["Rb", "4i", 0.3201, 0, 0.2101], ["Ge", "4i", 0.3897, 0, 0.8289], ["O", "4g", 0, 0.3097, 0], ["Se", "4i", 0.2021, 0, 0.7636], ["S", "4i", 0.3829, 0, 0.5999]], "relaxed_in": "r²SCAN+rVV10", "starting_structure": "a calculated one from the Open Quantum Materials Database"}, "ground_state": {"method": "r²SCAN+rVV10", "program": "our DFT code", "energy_above_hull_meV_per_atom": 25, "magnetic_order": "none"}, "notes_on_the_results": {"notes": ["What a shell has below the lowest energy that is counted, as in the 2s bands of N, O and F, is left out, so its count can be short. That limit may run through a band here, so the marks and centres of Ge 4p may depend on it.", "The highest energy at which Rb 4p holds most of the states is −9.70 eV, and the next band begins 2.35 eV above that.", "The rest of the states lies in shells that aren't named, such as most elements' outer s, or in no orbital, as between the atoms. At the conduction-band bottom it is so large that the named shells are a poor description. Most metals' empty p shells aren't projected on, so their neighbours' counts and shares take in part of that weight."]}, "run_times": {"this_property": ["Our DFT code, r²SCAN+rVV10 single point with density of states (12 atoms, 5×5×5 k-mesh, 10×10×10 k-mesh for the density of states): 2.0 min on 16 vCPUs (Intel Xeon)."]}}